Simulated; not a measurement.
{"material": "amorphous SiO₂/largely crystalline HfO₂ with an oxide layer of 50% Ga and 50% Li", "family": "dipole layers between amorphous silica and largely crystalline hafnia", "design": {"dopant": "Li", "codopant": "Ga", "share": 50}, "added_cations_1e14_per_cm2": {"Ga": 3.63, "Li": 3.63}, "method": "Learned potentials made this structure. NEP89 quenched the two films, and PET-MAD relaxed them, and then, with every mass set to 25 u, melted the middle of the stack at 5000 K, held it at 3200 K for 4.5 ps, cooled it to 1400 K in 9 ps and then to 100 K, and relaxed it. r²SCAN at 500 eV (PAW, Γ point, dipole correction) then relaxed it for up to 12 steps, towards 0.12 eV/Å. Atoms tagged 0 stayed where the potentials put them, and those tagged 2 moved as one body. The undoped stacks' and crystalline oxides' values were calculated beforehand in the DFT code, with the same PAW files. A threshold shift is the vacuum step of a blank, which is the same stack with a layer of HfO₂, less this stack's.", "check_against_measurements": "This method missed its check: for six elements, differences between mean shifts were 0.32 V off, where 0.25 was allowed and predicting no change gives 0.44. That supports a large change's direction, and not its size. The other quantities are unchecked. No measured shift was compared for Ga. No measured shift was compared for Li.", "limits": "There is no silicon channel, gate metal or fixed charge, and the layer was put at the interface by hand. The potentials have no explicit long-range electrostatics. PET-MAD's energies favour large dipoles more than r²SCAN's do, so it probably exaggerates differences between layers. The slab's free faces can set its gap. The melt's height is fixed by an assumed volume for each oxide, which the added thickness mostly repeats.", "note": "This is one small glass. Its step scatters from glass to glass by 0.6 to 1.2 V, depending on the layer, so only the mean of many is a prediction. A state's shares are as the DFT code divides it among the atoms, and another division would give other shares.", "zero_of_the_shifts": "The blank only adds HfO₂ to HfO₂, which should shift nothing, yet its vacuum step lies 0.26 ± 0.05 V from that of the stack with no layer, for an unknown cause. So the zero of these shifts is unsure by about that much, and those from the blank were mostly more negative than the measured ones.", "threshold_shift_of_all_cells_V": {"mean": -0.603, "standard_error": 0.082, "cells": 127, "mean_from_the_stack_with_no_layer": -0.336}, "r2SCAN": {"vacuum_step_hafnia_less_silica_eV": -1.16, "slab_gap_eV": 4.285, "highest_filled_state_shares": {"O": 0.95, "Si": 0.0, "Hf": 0.05, "Li": 0.0, "Ga": 0.0}, "lowest_empty_state_shares": {"O": 0.55, "Si": 0.06, "Hf": 0.13, "Li": 0.1, "Ga": 0.16}, "threshold_shift_V": -0.681, "largest_force_left_eV_per_angstrom": 0.089, "dopants": {"Ga": {"effective_coordination_number": 4.18, "oxygen_bond_angstrom": 1.894, "share_of_its_oxygens_on_Si": 0.69, "share_of_its_oxygens_on_Hf": 0.5}, "Li": {"effective_coordination_number": 3.27, "oxygen_bond_angstrom": 1.951, "share_of_its_oxygens_on_Si": 0.54, "share_of_its_oxygens_on_Hf": 0.62}}, "Si_O_Si_bridges": 39, "oxygens_on_one_Si": 19, "O_O_bonds": 0}, "structure_from_the_learned_potentials": {"cell_angstrom": [10.5, 10.5, 28.0], "elements": "O Si O Si O O Si Si O Si O Si O O O O Si O O O O Si Si O O O Si O O O O O Si O O O O Si O O O O Si O O Si Si Si O O O Si O O Si O O O O O O Si Si O O O O O Si Si Si Si O Hf O O Hf O O O Hf Hf O O O Hf O Hf O Hf O O Hf O O O O Hf O O O O O Hf Hf O O Hf Hf O O Hf Hf O Hf O O Hf O O O O O O O O Hf O Hf O Hf O O O O O O Hf O O O Hf Hf Hf Li O O O O Ga Ga Li Ga O O Li O Li O Ga", "tags": "0011100001111100010101111001100101010111011010111111001101100000000000111122222221121211112122221211111121212222222221211112222111221212111121111111111111111111", "positions_angstrom": [[10.264, 2.8, 5.365], [2.263, 7.018, 6.91], [2.734, 0.269, 12.822], [6.645, 0.976, 11.893], [4.294, 8.942, 9.902], [3.798, 2.827, 8.154], [10.419, 5.594, 7.405], [8.931, 3.667, 5.874], [3.517, 6.931, 5.906], [0.514, 7.974, 13.922], [6.086, 2.511, 11.856], [3.763, 2.666, 9.763], [4.656, 1.627, 15.139], [4.26, 1.126, 9.975], [2.628, 7.058, 8.49], [5.298, 7.05, 7.73], [6.586, 6.3, 8.322], [8.152, 4.133, 12.392], [7.691, 7.498, 8.388], [8.96, 6.4, 10.563], [1.378, 5.684, 6.726], [6.579, 3.807, 12.726], [1.162, 0.2, 12.443], [9.196, 2.492, 9.884], [0.89, 0.111, 10.851], [4.754, 1.205, 6.213], [3.985, 2.627, 6.55], [6.474, 0.041, 10.583], [0.257, 8.387, 15.465], [5.816, 10.239, 8.184], [1.142, 0.468, 5.995], [0.092, 4.151, 12.042], [9.658, 3.0, 8.435], [2.357, 2.52, 14.326], [2.437, 2.69, 6.002], [5.656, 5.087, 12.27], [10.167, 6.987, 8.182], [4.14, 4.285, 17.811], [4.651, 3.967, 10.149], [0.415, 1.667, 12.703], [7.506, 3.908, 5.088], [1.798, 8.254, 10.486], [5.17, 10.317, 9.668], [3.308, 9.922, 7.305], [6.402, 3.447, 14.298], [5.055, 7.336, 6.143], [0.707, 9.369, 9.868], [9.078, 7.409, 9.319], [6.262, 5.914, 9.848], [8.217, 1.111, 12.278], [9.683, 8.814, 9.877], [5.074, 5.365, 10.77], [1.452, 8.335, 6.401], [1.031, 9.946, 8.402], [3.208, 7.731, 9.844], [2.506, 2.855, 10.759], [5.306, 8.948, 5.919], [3.84, 6.505, 10.801], [5.847, 0.124, 13.034], [5.923, 6.235, 5.278], [10.247, 4.506, 8.587], [1.723, 9.815, 6.98], [6.281, 4.722, 5.849], [6.855, 5.044, 7.338], [4.933, 3.802, 5.921], [8.547, 2.899, 7.257], [9.44, 5.187, 6.184], [0.447, 2.175, 7.85], [0.943, 2.064, 6.28], [4.836, 10.209, 6.878], [3.285, 2.51, 15.602], [6.294, 2.162, 15.327], [0.731, 5.108, 15.75], [0.328, 9.158, 17.312], [0.563, 6.424, 22.849], [0.558, 8.866, 22.911], [9.312, 2.478, 22.488], [2.308, 6.473, 20.89], [4.058, 6.423, 22.847], [2.309, 1.225, 20.906], [2.308, 7.719, 22.479], [1.845, 3.33, 12.569], [4.147, 9.292, 15.125], [9.309, 9.198, 21.097], [2.984, 7.125, 16.691], [5.811, 2.478, 22.488], [9.021, 7.898, 17.224], [5.834, 1.424, 18.736], [9.223, 10.471, 17.226], [2.415, 6.614, 18.718], [5.806, 6.477, 20.89], [5.657, 5.025, 17.512], [0.562, 5.06, 21.372], [2.309, 3.943, 21.091], [7.56, 8.866, 22.912], [0.56, 3.622, 22.907], [9.507, 2.622, 17.072], [9.309, 7.721, 22.481], [7.613, 2.606, 19.015], [7.495, 7.874, 19.222], [7.504, 5.359, 19.264], [3.882, 4.006, 16.0], [4.286, 2.804, 18.495], [9.188, 6.594, 18.789], [4.06, 10.312, 21.388], [9.0, 5.125, 17.299], [9.312, 6.473, 20.894], [0.373, 4.031, 17.525], [7.561, 10.314, 21.391], [5.811, 3.948, 21.093], [7.561, 1.18, 22.865], [2.31, 2.475, 22.489], [0.56, 10.312, 21.389], [9.313, 3.944, 21.089], [7.563, 5.06, 21.37], [0.563, 1.178, 22.865], [4.058, 8.864, 22.909], [9.368, 1.45, 18.757], [4.061, 1.178, 22.864], [6.416, 2.656, 16.862], [4.03, 7.846, 18.907], [0.719, 2.514, 18.901], [0.505, 10.499, 19.157], [5.811, 9.202, 21.101], [7.563, 3.622, 22.903], [5.81, 1.229, 20.906], [5.809, 7.72, 22.479], [5.978, 7.895, 17.133], [7.48, 9.209, 17.73], [2.41, 1.967, 16.831], [4.059, 5.059, 21.372], [2.309, 9.198, 21.098], [2.747, 4.917, 13.35], [9.31, 1.224, 20.908], [0.661, 7.683, 18.607], [7.558, 6.425, 22.843], [4.067, 0.274, 19.256], [2.275, 1.093, 18.68], [0.39, 5.275, 19.171], [7.58, 0.094, 19.244], [4.059, 3.621, 22.905], [2.488, 5.717, 15.262], [4.16, 9.007, 17.041], [5.787, 6.684, 18.801], [8.997, 1.356, 15.873], [1.965, 7.253, 13.923], [0.434, 9.392, 13.103], [9.864, 6.871, 13.439], [2.47, 4.771, 17.701], [9.43, 5.602, 12.112], [9.393, 2.503, 11.7], [2.75, 6.52, 12.43], [7.438, 4.043, 17.806], [4.108, 5.312, 19.266], [7.399, 1.058, 15.087], [7.715, 10.405, 13.794], [5.774, 10.422, 17.362], [9.653, 6.401, 15.756], [2.268, 9.868, 17.396], [4.216, 0.034, 13.866]]}, "structure_after_r2SCAN": {"cell_angstrom": [10.5, 10.5, 28.0], "elements": "O Si O Si O O Si Si O Si O Si O O O O Si O O O O Si Si O O O Si O O O O O Si O O O O Si O O O O Si O O Si Si Si O O O Si O O Si O O O O O O Si Si O O O O O Si Si Si Si O Hf O O Hf O O O Hf Hf O O O Hf O Hf O Hf O O Hf O O O O Hf O O O O O Hf Hf O O Hf Hf O O Hf Hf O Hf O O Hf O O O O O O O O Hf O Hf O Hf O O O O O O Hf O O O Hf Hf Hf Li O O O O Ga Ga Li Ga O O Li O Li O Ga", "tags": "0011100001111100010101111001100101010111011010111111001101100000000000111122222221121211112122221211111121212222222221211112222111221212111121111111111111111111", "positions_angstrom": [[10.264, 2.8, 5.365], [2.263, 7.018, 6.91], [2.55, 0.336, 12.782], [6.495, 1.049, 11.888], [4.262, 8.983, 9.886], [3.798, 2.827, 8.154], [10.419, 5.594, 7.405], [8.931, 3.667, 5.874], [3.517, 6.931, 5.906], [0.248, 8.074, 13.865], [5.934, 2.581, 11.824], [3.695, 2.691, 9.756], [4.38, 1.716, 15.066], [4.218, 1.156, 9.975], [2.628, 7.058, 8.49], [5.298, 7.05, 7.73], [6.586, 6.3, 8.322], [7.993, 4.187, 12.402], [7.691, 7.498, 8.388], [8.905, 6.4, 10.526], [1.378, 5.684, 6.726], [6.422, 3.868, 12.712], [0.99, 0.274, 12.396], [9.137, 2.502, 9.867], [0.781, 0.172, 10.802], [4.754, 1.205, 6.213], [3.985, 2.627, 6.55], [6.426, 0.086, 10.59], [-0.057, 8.51, 15.388], [5.816, 10.239, 8.184], [1.142, 0.468, 5.995], [-0.075, 4.209, 11.997], [9.658, 3.0, 8.435], [2.111, 2.606, 14.229], [2.437, 2.69, 6.002], [5.526, 5.16, 12.268], [10.167, 6.987, 8.182], [3.766, 4.388, 17.736], [4.511, 4.04, 10.149], [0.24, 1.732, 12.647], [7.506, 3.908, 5.088], [1.762, 8.302, 10.478], [5.137, 10.355, 9.657], [3.308, 9.922, 7.305], [6.19, 3.511, 14.276], [5.055, 7.336, 6.143], [0.66, 9.399, 9.86], [9.068, 7.414, 9.304], [6.214, 5.912, 9.841], [8.052, 1.207, 12.323], [9.651, 8.822, 9.863], [4.989, 5.423, 10.753], [1.452, 8.335, 6.401], [1.031, 9.946, 8.402], [3.171, 7.782, 9.832], [2.394, 2.859, 10.698], [5.306, 8.948, 5.919], [3.788, 6.58, 10.806], [5.652, 0.201, 12.996], [5.923, 6.235, 5.278], [10.247, 4.506, 8.587], [1.723, 9.815, 6.98], [6.281, 4.722, 5.849], [6.855, 5.044, 7.338], [4.933, 3.802, 5.921], [8.547, 2.899, 7.257], [9.44, 5.187, 6.184], [0.447, 2.175, 7.85], [0.943, 2.064, 6.28], [4.836, 10.209, 6.878], [2.999, 2.596, 15.525], [6.01, 2.229, 15.291], [0.39, 5.198, 15.638], [-0.047, 9.279, 17.238], [0.164, 6.555, 22.75], [0.159, 8.996, 22.811], [8.913, 2.608, 22.389], [1.91, 6.604, 20.791], [3.659, 6.553, 22.748], [1.911, 1.356, 20.807], [1.91, 7.85, 22.38], [1.68, 3.41, 12.468], [3.852, 9.364, 15.054], [8.91, 9.329, 20.998], [2.62, 7.22, 16.606], [5.413, 2.608, 22.389], [8.64, 8.017, 17.116], [5.457, 1.534, 18.655], [8.856, 10.588, 17.137], [2.022, 6.718, 18.621], [5.407, 6.608, 20.79], [5.277, 5.132, 17.441], [0.163, 5.191, 21.273], [1.911, 4.074, 20.992], [7.162, 8.996, 22.813], [0.161, 3.753, 22.808], [9.116, 2.748, 16.975], [8.91, 7.852, 22.382], [7.244, 2.736, 18.961], [7.114, 7.994, 19.114], [7.121, 5.479, 19.167], [3.557, 4.097, 15.925], [3.907, 2.911, 18.426], [8.812, 6.722, 18.683], [3.661, 10.443, 21.289], [8.621, 5.246, 17.205], [8.914, 6.604, 20.794], [-0.011, 4.145, 17.417], [7.162, 10.444, 21.292], [5.412, 4.079, 20.994], [7.162, 1.311, 22.766], [1.911, 2.606, 22.389], [0.161, 10.443, 21.29], [8.915, 4.074, 20.99], [7.164, 5.19, 21.271], [0.164, 1.309, 22.766], [3.659, 8.995, 22.81], [8.982, 1.567, 18.658], [3.662, 1.309, 22.765], [6.059, 2.755, 16.815], [3.634, 7.951, 18.826], [0.35, 2.632, 18.777], [0.114, 10.619, 19.068], [5.412, 9.333, 21.002], [7.164, 3.753, 22.804], [5.412, 1.36, 20.807], [5.41, 7.851, 22.38], [5.59, 8.002, 17.051], [7.096, 9.327, 17.624], [2.095, 2.047, 16.727], [3.661, 5.19, 21.272], [1.91, 9.329, 20.998], [2.521, 5.008, 13.271], [8.912, 1.355, 20.808], [0.273, 7.798, 18.522], [7.159, 6.556, 22.744], [3.679, 0.376, 19.159], [1.901, 1.202, 18.582], [0.01, 5.393, 19.062], [7.197, 0.215, 19.137], [3.66, 3.752, 22.805], [2.166, 5.789, 15.191], [3.78, 9.11, 16.97], [5.402, 6.806, 18.707], [8.735, 1.456, 15.766], [1.684, 7.331, 13.87], [0.217, 9.474, 13.022], [9.596, 6.967, 13.4], [2.1, 4.87, 17.592], [9.259, 5.642, 12.113], [9.253, 2.546, 11.686], [2.579, 6.638, 12.393], [7.065, 4.157, 17.735], [3.712, 5.424, 19.168], [7.096, 1.106, 15.085], [7.514, 10.468, 13.788], [5.383, 10.533, 17.283], [9.274, 6.512, 15.62], [1.884, 9.979, 17.306], [4.019, 0.124, 13.826]]}, "run_times": ["melt and quench of 2 cells with the learned potential PET-MAD, 64 runs (160 atoms): 3,092 to 6,317 s each on 4 vCPUs (AMD EPYC, Intel Xeon).", "r²SCAN relaxation, 128 runs (160 atoms): 94 to 675 s each on 16 vCPUs (AMD EPYC, Intel Xeon).", "HSE06 single point, 4 runs (160 atoms): 408 to 799 s each on 16 vCPUs (AMD EPYC, Intel Xeon)."]}